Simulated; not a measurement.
{"formula": "ZnGeP2", "space_group": "I-42d", "property": "how the gap and the moments change with volume and pressure", "method": {"name": "a calculation under pressure, starting from the crystal as relaxed in optB88-vdW", "program": "VASP 6.6.1", "run_in": "optB88-vdW", "as_run": ["VASP calculated the response to pressure, in optB88-vdW."], "in_general": "The crystal is held at 2% less and more volume, or 1% if its gap is narrow, with its shape and atoms relaxed, in the ground state's own method and magnetic order. The gap is that method's own, and not a hybrid's. No slope counts where the two sides differ widely, as when another band edge or spin state takes over. Our DFT code or VASP gives each cell's forces, stress, moments and levels. Our DFT code relaxes the atoms, and our own scripts do so for VASP, whose stress they correct for its cutoff. They also choose the cells and take differences."}, "notes": ["These calculations were built for searches that have targets. A number that is said to meet or count for no target, or not to be judged, is one that we don't rely on."], "values": {"gap's_slope_with_the_logarithm_of_the_volume_in_eV": null, "gap's_slope_with_pressure_in_meV_per_GPa": null, "least_direct_gap's_slope_with_the_logarithm_of_the_volume_in_eV": -6.97, "growth_of_the_moments_for_1%_more_volume_in_%": null, "bulk_modulus_under_hydrostatic_pressure_in_GPa": 75}, "structure": {"cell": {"a": 5.497, "c": 10.835}, "sites": [["Zn", "4a", 0, 0, 0], ["Ge", "4b", 0, 0, 0.5], ["P", "8d", 0.253, 0.25, 0.125]], "relaxed_in": "optB88-vdW", "starting_structure": "a measured one from the Crystallography Open Database"}, "notes_on_the_results": {"notes": ["VASP calculated the response to pressure, in optB88-vdW.", "Under pressure: with 2% less and more volume (steps of 0.02 in ln V), and the shape and atoms relaxed, the pressure changes by +1.57 and −1.43 GPa, which is a bulk modulus of 74.9 GPa. Each 1% of volume changes a by 0.34% and c by 0.32%.", "The optB88-vdW gap changes by +73 meV when squeezed and by −138 meV when stretched. Those make no single slope, as the bottom of the conduction bands moves to another k-point when squeezed. The squeezed side alone gives a dE/d ln V of −3.63 eV and the stretched side −6.90, and neither counts for a target.", "The least direct gap changes by +141 meV when squeezed and by −138 meV when stretched, so its dE/d ln V is −6.97 eV and its dE/dP is 93.1 meV per GPa."]}, "run_times": {"this_calculation": ["The learned potential PET-OMat, finite-difference Hessian to precondition DFT's relaxation, 5 runs (8 atoms): 8 to 11 s each on 4 vCPUs (AMD EPYC), summing to 48 s.", "VASP, optB88-vdW relaxation in a fixed cell, 5 runs (8 atoms, 245 k-points): from 34 s (1 step) to 79 s (2 steps) on 16 vCPUs, summing to 4.7 min.", "VASP, optB88-vdW single point with band energies, 3 runs (8 atoms): from 38 s (75 k-points, bands at 41 k-points) to 61 s (147 k-points, bands at 40 k-points) on 16 vCPUs (AMD EPYC), summing to 2.7 min.", "Together these used 2.0 vCPU-hours."]}}